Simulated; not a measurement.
{"formula": "Li2GeO3", "space_group": "Cmc2_1", "property": "relaxed structure and ground state", "method": {"name": "r²SCAN+D3", "program": "dft", "in_general": "The crystal is relaxed with density functional theory in a plane-wave PAW code, using r²SCAN+D3, with spin. That is r²SCAN, a meta-GGA functional, with the D3(BJ) correction for dispersion forces. DFT starts from a learned potential's guess (PET-MAD or PET-OMat) where that lies near the starting structure, and from the starting structure too where the guess goes far. A few collinear magnetic orders are tried wherever a moment survives, and the relaxation keeps the starting symmetry unless such an order lowers it. All this is at 0 K, for perfectly ordered crystals, without zero-point energy, spin–orbit coupling or a Hubbard U. D3 adds an attraction between pairs of atoms, whose strength goes by their elements and their numbers of neighbours. It is used with Becke–Johnson damping and without its three-body term. D4 has one, but its pair terms differ too, since they depend on charges and have other fitted numbers. In the binding between layers, chains or molecules, that difference outweighed the triples in about half of 38 crystals that we compared. For some elements the pairs' strength can change abruptly with the number of neighbours, which put steps of up to 75 meV per atom in the energies of their measured crystals as we scaled the cells. Such steps turned up with Cr, Mn, Fe, Co, Ni, Ge, Mo, Tc, Ru, Pd, In, Sn, W, Re, Tl and Pb, though seldom with some of them."}, "notes": ["The dispersion term of r²SCAN+D3 can change abruptly with an atom's number of neighbours. As we scaled measured crystals' cells, this put steps of up to 5 meV per atom in the energies of some with Ge. We didn't check this crystal or its elements' references for such a step. One could make its cell and energy wrong."], "structure": {"cell": {"a": 9.529, "b": 5.413, "c": 4.824}, "sites": [["Li", "8b", 0.1753, 0.159, 0], ["Ge", "4a", 0, 0.32, 0.4926], ["O", "4a", 0, 0.3639, 0.8652], ["O", "8b", 0.1539, 0.1803, 0.3975]], "relaxed_in": "r²SCAN+D3", "starting_structure": "a measured one from the Crystallography Open Database", "before_relaxation": {"space_group": "Cmc2_1", "cell": {"a": 9.634, "b": 5.481, "c": 4.843}, "sites": [["Li", "8b", 0.1758, 0.156, 0], ["Ge", "4a", 0, 0.3218, 0.4847], ["O", "4a", 0, 0.3685, 0.855], ["O", "8b", 0.1522, 0.1827, 0.3933]]}}, "values": {"volume_Å3_per_atom": 10.37, "density_g_per_cm3": 3.59, "formation_energy_eV_per_atom": -2.168, "band_gap_eV": 4.53, "least_direct_gap_eV": 4.62, "magnetic_order": "none"}, "measured": ["Measured at an unlisted temperature: a = 9.634 Å, b = 5.481 Å and c = 4.843 Å (Zeitschrift für Kristallographie 154, 77, 1981; COD 8103600). The relaxed volume is 2.7% smaller. In the measured cell, the relaxed fractional coordinates put every atom within 0.04 Å of its measured place."], "notes_on_the_results": {"notes": ["Relaxed Li₂GeO₃: space group Cmc2_1, 12 atoms in the primitive cell, 10.37 Å³ per atom, 3.59 g/cm³", "Neighbours: Li has 4 O (2 at 1.91, 1 at 1.93 and 1 at 2.11 Å) [LiO₄ tetrahedron, uneven bonds, angles 101 to 117°]. Ge has 4 O (2 at 1.71, 1 at 1.81 and 1 at 1.82 Å) [GeO₄ tetrahedron, angles 102 to 118°]. O1 has 2 Ge at 1.81 and 1.82 Å (117° apart) and 2 Li at 2.11 Å. O2 has 1 Ge at 1.71 Å and 3 Li (2 at 1.91 and 1 at 1.93 Å). The shortest Li–Li distance is 2.96 Å, Li–Ge 3.03 Å and Ge–Ge 3.10 Å.", "Formation energy: −2.168 eV per atom, from bcc Li (space group Im-3m), Ge (space group Fd-3m) and O₂ molecules.", "Magnetism: no moments survive from a start with parallel spins.", "Band gap (r²SCAN+D3): 4.53 eV, indirect, from a point near k = (0, 0, 0.48) to Γ. The least direct gap is 4.62 eV, at Γ. Here k is in the reciprocal axes of the conventional cell."]}, "run_times": {"this_calculation": ["r²SCAN+D3 single point, 2 runs (12 atoms): 19 s (300 k-points) and 65 s (96 k-points, spin-polarised) on 4 vCPUs (Intel Xeon).", "r²SCAN+D3 relaxation (12 atoms, 96 k-points, 5 steps): 63 s on 4 vCPUs (Intel Xeon).", "r²SCAN+D3 single point with band energies, 2 runs (12 atoms, 96 k-points): 11 s (bands at 17 k-points) and 25 s (bands at 101 k-points) on 4 vCPUs (Intel Xeon).", "s-dftd3, D3 dispersion energies at several volumes (12 atoms): 1 s on 4 vCPUs (AMD EPYC).", "Together these used 12 vCPU-minutes."]}}